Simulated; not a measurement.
{"formula": "GaAlO3", "space_group": "C2/m", "property": "point defect", "of": {"defect": "Mg on Ga's site"}, "method": {"name": "DD-RSH-CAM supercell at one k-point, with the atoms relaxed from where r²SCAN left them after a search in PBEsol (or, for a state with two separate holes, where PBEsol+U then moved them), and corrected for its size, with r²SCAN's changes of energy in a larger supercell of 190 atoms", "program": "VASP 6.6.1, with our DFT code for the band gap and the permittivities, and pydefect 0.10.1 for the correction", "known_error": "Four deep acceptors' levels were 0.4 to 1.2 eV deeper than measured; those tests had no larger supercell and no relaxation in the hybrid. No level for a second hole on a separate O was checked against measurement."}, "notes": ["Charges from +1 to −1 were calculated, in a supercell of 100 atoms whose images lie 10.3 Å apart. There, at one mean-value k-point, away from Γ, VASP relaxed 17 defect structures with PBEsol, and then, with r²SCAN, the best at each charge that the defect held. A relaxation stops, often at its first step in the second functional, once it is predicted to gain under 4 meV more in the first or 8 meV in the second, and that gain is counted. One that runs out of steps may have up to 50 meV left. The size correction (after Kumagai and Oba) uses a static permittivity of 8.4 to 11.1 by axis.", "The remaining notes are on the crystal's structure and ground state.", "The gap in r²SCAN is typically 20 to 30% too narrow, by our tests."], "structure": {"cell": {"a": 12.003, "b": 2.954, "c": 5.724, "beta": 104.26}, "sites": [["Ga", "4i", 0.0915, 0, 0.2969], ["Al", "4i", 0.3399, 0, 0.1816], ["O", "4i", 0.1651, 0, 0.6174], ["O", "4i", 0.1751, 0, 0.0611], ["O", "4i", 0.4988, 0, 0.2409]], "relaxed_in": "r²SCAN", "starting_structure": "an ordered model of a disordered alloy, made by putting other elements into a structure from the Materials Project or the Crystallography Open Database and relaxing it with the learned potential PET-OMat"}, "values": {"host_band_gap_eV": 7.01, "stable_charges": [1, 0, -1], "further_charges_may_be_stable": true, "transition_levels": [{"charges": "+1/0", "above_valence_band_eV": 1.77, "below_conduction_band_eV": 5.24}, {"charges": "0/-1", "above_valence_band_eV": 2.4, "below_conduction_band_eV": 4.61}], "capture_of_a_carrier": {"charge_before": 0, "captures": "electron", "zero_phonon_line_eV": 4.61, "relaxation_energy_eV": 1.63, "mean_phonon_energy_meV": 68, "huang_rhys_factor": 23.8, "classical_barrier_to_nonradiative_capture_eV": 1.37, "emission_peak_if_radiative_eV": 2.99, "emission_width_at_300_K_eV": 0.84}}, "ground_state": {"method": "r²SCAN", "program": "our DFT code", "energy_above_hull_meV_per_atom": 2, "magnetic_order": "none"}, "notes_on_the_results": {"notes": ["VASP then relaxed the perfect cell and four of the defect's structures in DD-RSH-CAM, on the same lattice. The perfect cell's atoms moved by up to 0.04 Å, which gained 0.17 eV, and the defect's structures were given the same moves beforehand. The valence-band top is the perfect cell's highest level, moved by r²SCAN's step from its k-point to the true top. The gap of 7.01 eV is DD-RSH-CAM's by our DFT code on r²SCAN's structure, plus the 0.06 eV by which relaxing widened it at the cell's k-point. DD-RSH-CAM's share of exact exchange falls from 100% at short range to 30% at long range, which is the inverse of the crystal's electronic permittivity, and is half way between at 0.3 Å.", "With r²SCAN, VASP also relaxed the states that are stable or nearly so in a larger supercell, of 190 atoms whose images lie 13.1 Å apart, and corrected them likewise. That changed their energies by +0.02 eV at 0 and −0.02 eV at −1. DD-RSH-CAM wasn't run in that cell, and its energies at those charges are given the same changes.", "At a charge of +1, DD-RSH-CAM was also run on a state with two holes on separate O atoms and parallel spins, which PBEsol and r²SCAN seldom keep. For its structure, VASP relaxed the state at a charge of 0 in PBEsol with a Hubbard U of 7 eV on O's 2p shell. It then started a second hole on the nearby O at which an electron's energy is highest. The atoms' moves as that hole settled were added to the structure that the hybrid has at 0, and the hybrid relaxed them from there. No energy here includes the U. That state takes the same change from the larger supercell as the state at a charge of 0. With its holes 3.0 Å apart, and 1.8 and 1.9 Å from the defect, it lies 1.07 eV below the search's own state at a charge of +1, and so is the one that counts. The search's state has no spin, and holds both holes in an O–O bond of 1.47 Å, a peroxide. The search may have missed a peroxide on another pair of O atoms that is lower than either state. That would put the second hole's level further above the valence-band top, and could leave the charge between the two levels unstable. The separate holes were calculated on no other pair of O atoms, nor with opposed spins, so a state with two holes may lie lower than any here. Nor was a third hole started on a further O, which might add a level.", "As the Fermi level rises through the gap, the defect's charge goes from +1 to 0, then −1. (+1/0) lies 1.77 eV above the valence-band top and 5.24 eV below the conduction-band bottom. (0/−1) lies 2.40 eV above the valence-band top and 4.61 eV below the conduction-band bottom.", "Counting from the valence-band top, the study from r²SCAN's energies, in HSE06's gap of 5.1 eV, has (0/−1) at 1.56 eV. That puts (0/−1) 3.58 eV below HSE06's conduction-band bottom. That study's energy at a charge of 0 isn't plain r²SCAN's, whose self-interaction tends to spread a carrier. The trapped hole's energy is taken from its orbital, as calculated in the same structure without that carrier. That study's figures are by VASP.", "At a charge of −1, it has 4 O at 1.90 to 1.95 Å, where Ga had 4 O at 1.82 to 1.86 Å. At a charge of 0, with one unpaired electron and 87% of the atoms' spin on one O, it has 4 O at 1.87 to 2.03 Å, where Ga had 4 O at 1.82 to 1.86 Å. At a charge of +1, with two unpaired electrons and 83% of the atoms' spin on two O, it has 4 O at 1.85 to 1.98 Å, where Ga had 4 O at 1.82 to 1.86 Å.", "The defect's own relaxation in DD-RSH-CAM gained 0.01 eV at +1, 0.06 eV at 0 and 0.01 eV at −1. With self-interaction taken out, the study in r²SCAN traps a hole 1.56 eV from the valence-band top, at a charge of 0. Methods can differ by half an eV or more on such a carrier, even on one structure.", "At a charge of 0 the defect can capture an electron from the conduction-band bottom, which frees 4.61 eV. The atoms then move, by 1.9 amu^½ Å in mass-weighted distance, and give 1.63 eV to phonons, so the emission peaks at 2.99 eV. Of that relaxation, 0.39 eV is the correction for the cell's size, mostly for the ions' polarisation beyond it. The motion and its forces are only those within the cell. By the forces that set off that motion, the phonons' mean energy is 68 meV, and so the Huang–Rhys factor is 24. That makes the band 0.79 eV wide at half its height in the cold, and 0.84 eV at 300 K. The two states' parabolas cross 1.4 eV up, which is the classical barrier to capture without light. Any error in DD-RSH-CAM's gap passes into these energies. Stiff modes rule the phonons' mean energy, so the Huang–Rhys factor is a lower bound. This hybrid's light wasn't checked against measurement.", "Except in the state with two separate holes, each charge's spin was chosen at a k-point that splits degenerate levels, and in PBEsol unless another came close there, so a higher one may be the true one. Only the nearest neighbours are listed, so longer bonds may be left out.", "In the study in r²SCAN, the defect traps its first hole 0.92 eV more deeply than the perfect crystal does, and in the hybrid it binds its second 0.63 eV less deeply than its first. So the last hole at a charge of +1 may be bound hardly more deeply, if at all, than one that traps itself in the perfect crystal: it may belong or pass to the host, and that charge may not be stable. In our tests on nine oxides of Zn, Cd or main-group metals, DD-RSH-CAM's gap was always wider than the measured one, by 0.7 eV on average. So this gap may be too wide, and levels may lie nearer one edge or both than is given."]}, "run_times": {"this_property": ["Our DFT code, r²SCAN DFPT permittivity and Born charges with their ground state (10 atoms, 96 k-points, further k-points of its own for the field's response): 9 s on 16 vCPUs (AMD EPYC).", "Our DFT code, RPA@r²SCAN dielectric matrix at one q-point with its ground state (10 atoms, 6 k-points, 883 empty bands, 150 eV screening cutoff): 12 s on 4 vCPUs (AMD EPYC).", "Our DFT code, DD-RSH-CAM single point (10 atoms, 80 k-points): 31 s on 16 vCPUs (AMD EPYC).", "Our DFT code, DD-RSH-CAM's screened stand-in single point with band energies (10 atoms, 80 k-points, bands at 3 k-points): 37 s on 16 vCPUs (AMD EPYC).", "Our DFT code, r²SCAN single point (10 atoms, 96 k-points): 6 s on 4 vCPUs (AMD EPYC).", "Our DFT code, HSE06 single point with band energies (10 atoms, 80 k-points, bands at 3 k-points): 32 s on 16 vCPUs (AMD EPYC).", "Our DFT code, r²SCAN single point with band energies (10 atoms, 200 k-points, bands at 4 k-points): 9 s on 4 vCPUs (AMD EPYC).", "Our DFT code, r²SCAN DFPT Γ-point phonons, permittivity and Born charges with their ground state (10 atoms, 96 k-points, further k-points of its own for the field's response): 14 s on 16 vCPUs (AMD EPYC).", "pydefect, finite-size charge corrections, 32 runs: 2 to 5 s each on 4 vCPUs, summing to 95 s.", "Its runs, timed or not, include those on the perfect crystal, and the semilocal search for the defect's structures."]}}